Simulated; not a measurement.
{"formula": "Na2Ti3O7", "space_group": "P2_1/m", "property": "the optical frequencies, with the atoms that move in each", "method": {"name": "lattice dynamics at Γ, starting from the crystal as relaxed in PBEsol", "program": "our DFT code", "run_in": "PBEsol", "as_run": ["Our DFT code calculated the vibrations at Γ by perturbation theory in PBEsol, for the relaxed crystal."], "in_general": "The harmonic frequencies at the zone centre of the primitive cell are calculated in the ground state's own method and magnetic order, for a metal or an insulator. They leave out the longitudinal shift, anharmonicity and the rest of the zone, so they can't show that a crystal is stable. Against 15 or more crystals' measurements, r²SCAN's and HSE06's highest frequency was typically 2 or 3% off, more if soft. Our DFT code gives the force constants, or VASP the forces on displaced atoms, from which our own scripts take them. The scripts impose the crystal's symmetry and the acoustic sum rule, and find the modes."}, "notes": ["Our DFT code calculated the vibrations at Γ by perturbation theory in PBEsol, for the relaxed crystal."], "structure": {"cell": {"a": 8.55, "b": 3.783, "c": 9.105, "beta": 101.73}, "sites": [["Na", "2e", -0.0019, 0.25, 0.1591], ["Na", "2e", 0.1812, 0.25, 0.5849], ["Ti", "2e", 0.5305, 0.25, 0.2798], ["Ti", "2e", 0.6461, 0.25, 0.9849], ["Ti", "2e", 0.7486, 0.25, 0.6771], ["O", "2e", 0.3035, 0.25, 0.3165], ["O", "2e", 0.4148, 0.25, 0.0432], ["O", "2e", 0.5151, 0.25, 0.7541], ["O", "2e", 0.648, 0.25, 0.4634], ["O", "2e", 0.718, 0.25, 0.188], ["O", "2e", 0.8246, 0.25, 0.9086], ["O", "2e", 0.9435, 0.25, 0.6527]], "relaxed_in": "PBEsol", "starting_structure": "a measured one from the Crystallography Open Database"}, "values": {"lowest_optical_vibration_at_Γ_in_cm⁻¹": 71, "highest_vibration_at_Γ_without_the_longitudinal_shift_in_cm⁻¹": 891}, "notes_on_the_results": {"notes": ["Optical vibrations at Γ in cm⁻¹, each with the element that has the largest share of its kinetic energy: 71 (87% Na), 72 (91% Na), 97 (38% Na), 110 (58% Ti), 112 (64% Na), 113 (69% Na), 113 (90% Na), 115 (82% Na), 135 (69% Na), 148 (39% Na), 149 (54% O), 149 (66% Na), 152 (55% O), 165 (37% Ti), 167 (73% Ti), 187 (56% Na), 188 (67% Ti), 189 (61% Ti), 194 (60% Na), 209 (81% O), 211 (59% Na), 213 (86% O), 223 (47% Na), 224 (35% O), 229 (58% O), 242 (63% O), 244 (71% O), 248 (38% O), 250 (67% O), 265 (65% O), 272 (80% O), 273 (47% Ti), 275 (50% Ti), 277 (76% O), 279 (55% O), 287 (70% O), 288 (72% O), 303 (56% O), 308 (77% O), 309 (58% O), 323 (73% O), 338 (63% O), 340 (72% O), 373 (81% O), 374 (76% O), 385 (95% O), 400 (75% O), 428 (88% O), 433 (89% O), 450 (95% O), 465 (89% O), 466 (85% O), 467 (92% O), 481 (84% O), 507 (93% O), 538 (79% O), 547 (72% O), 564 (96% O), 564 (71% O), 605 (98% O), 628 (99% O), 655 (67% O), 671 (69% O), 703 (89% O), 727 (89% O), 801 (78% O), 825 (81% O), 866 (77% O), 891 (82% O). In a polar crystal these are the transverse frequencies.", "Each element's frequency in cm⁻¹, if one of its atoms moved in every primitive cell, all in step, with the other atoms held, as a root mean square over sites and directions: Na 164, Ti 346 and O 456. That leaves out the forces between an atom and its own copies, the nearest 3.8 Å away, so an atom that moved alone could be far faster. The root mean square of all the frequencies at Γ, with the three acoustic ones as zero, is 394 cm⁻¹."]}, "run_times": {"this_calculation": ["Our DFT code, PBEsol DFPT Γ-point phonons with their ground state (24 atoms, 36 k-points): 3.9 min on 16 vCPUs (AMD EPYC)."]}}